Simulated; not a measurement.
{"material": "amorphous SiO₂/largely crystalline HfO₂ with an oxide layer of 75% Sc and 25% Al", "family": "dipole layers between amorphous silica and largely crystalline hafnia", "design": {"dopant": "Sc", "codopant": "Al", "share": 25}, "added_cations_1e14_per_cm2": {"Al": 1.81, "Sc": 5.44}, "method": "Learned potentials made this structure. NEP89 quenched the two films, and PET-MAD relaxed them, and then, with every mass set to 25 u, melted the middle of the stack at 5000 K, held it at 3200 K for 4.5 ps, cooled it to 1400 K in 9 ps and then to 100 K, and relaxed it. r²SCAN at 500 eV (PAW, Γ point, dipole correction) then relaxed it for up to 12 steps, towards 0.12 eV/Å. Atoms tagged 0 stayed where the potentials put them, and those tagged 2 moved as one body. The undoped stacks' and crystalline oxides' values were calculated beforehand in the DFT code, with the same PAW files. A threshold shift is the vacuum step of a blank, which is the same stack with a layer of HfO₂, less this stack's.", "check_against_measurements": "This method missed its check: for six elements, differences between mean shifts were 0.32 V off, where 0.25 was allowed and predicting no change gives 0.44. That supports a large change's direction, and not its size. The other quantities are unchecked. Measured with Al alone, in other stacks: +40 mV for each 10¹⁴/cm² (Suarez-Segovia et al., IEEE Electron Device Letters), and +0.12 V for 0.56 nm of its oxide (Zheng et al., IEEE Transactions on Electron Devices, 2022). Measured with Sc alone, in other stacks: −0.05 V for a whole film of its oxide, with fixed charge taken out (Adachi et al., ECS Transactions 11(4), 157, 2007).", "limits": "There is no silicon channel, gate metal or fixed charge, and the layer was put at the interface by hand. The potentials have no explicit long-range electrostatics. PET-MAD's energies favour large dipoles more than r²SCAN's do, so it probably exaggerates differences between layers. The slab's free faces can set its gap. The melt's height is fixed by an assumed volume for each oxide, which the added thickness mostly repeats.", "note": "This is one small glass. Its step scatters from glass to glass by 0.6 to 1.2 V, depending on the layer, so only the mean of many is a prediction. A state's shares are as the DFT code divides it among the atoms, and another division would give other shares.", "zero_of_the_shifts": "The blank only adds HfO₂ to HfO₂, which should shift nothing, yet its vacuum step lies 0.26 ± 0.05 V from that of the stack with no layer, for an unknown cause. So the zero of these shifts is unsure by about that much, and those from the blank were mostly more negative than the measured ones. This layer's mean shift is negative from the blank and positive from the stack with no layer, so the calculation doesn't show which way it moves a threshold.", "threshold_shift_of_all_cells_V": {"mean": -0.063, "standard_error": 0.067, "cells": 127, "mean_from_the_stack_with_no_layer": 0.198}, "r2SCAN": {"vacuum_step_hafnia_less_silica_eV": -1.343, "slab_gap_eV": 4.227, "highest_filled_state_shares": {"Si": 0.0, "O": 0.94, "Hf": 0.04, "Al": 0.0, "Sc": 0.02}, "lowest_empty_state_shares": {"Si": 0.01, "O": 0.31, "Hf": 0.29, "Al": 0.0, "Sc": 0.39}, "threshold_shift_V": -0.799, "largest_force_left_eV_per_angstrom": 0.118, "dopants": {"Al": {"effective_coordination_number": 3.96, "oxygen_bond_angstrom": 1.76, "share_of_its_oxygens_on_Si": 0.88, "share_of_its_oxygens_on_Hf": 0.25}, "Sc": {"effective_coordination_number": 5.04, "oxygen_bond_angstrom": 2.098, "share_of_its_oxygens_on_Si": 0.45, "share_of_its_oxygens_on_Hf": 0.83}}, "Si_O_Si_bridges": 38, "oxygens_on_one_Si": 20, "O_O_bonds": 0}, "structure_from_the_learned_potentials": {"cell_angstrom": [10.5, 10.5, 29.0], "elements": "Si Si O O O Si O Si Si O O Si O O Si O O O O O O Si O O Si Si Si Si O O O Si O O O O Si O Si O O O O O Si O O O Si O O Si O Si O O Si O O O Si O Si O O O O O Si O Si O Hf O Hf O O O O O O O O O Hf Hf Hf Hf O O O O O O O Hf Hf Hf O O O O O Hf Hf O O O O Hf O Hf O O O Hf O Hf Hf O Hf O O Hf O O O O Hf Hf Hf O Hf O O O O O Hf O Hf O O O O Al O O Sc O Sc Sc O O O O O Sc O Sc O Sc Al O", "tags": "11010011101110000100101101000010011000100000001101111100010111110011101111111111112121212122211211222122222122221212212212121221212111212111122211111111111111111111", "positions_angstrom": [[10.295, 2.526, 13.317], [5.71, 7.524, 9.79], [6.332, 1.3, 5.456], [6.213, 2.737, 13.212], [5.314, 8.679, 8.664], [4.929, 1.329, 6.31], [4.0, 4.377, 12.489], [7.556, 3.726, 10.717], [2.598, 8.838, 13.118], [9.841, 3.925, 7.183], [5.948, 3.836, 10.866], [7.366, 1.687, 12.687], [0.113, 2.178, 11.781], [1.359, 10.039, 5.703], [8.41, 9.022, 7.65], [3.289, 8.158, 5.883], [5.456, 6.79, 6.679], [8.3, 4.795, 11.707], [3.045, 9.826, 7.896], [9.927, 9.384, 7.221], [4.478, 6.54, 10.283], [8.284, 3.799, 7.645], [2.123, 1.289, 10.342], [8.683, 1.994, 13.689], [10.483, 0.13, 6.348], [9.463, 1.574, 19.012], [7.74, 1.018, 6.23], [6.879, 6.454, 7.374], [4.402, 2.863, 6.39], [0.426, 1.409, 7.218], [4.032, 8.403, 13.772], [3.821, 6.833, 6.662], [3.861, 0.31, 5.62], [10.217, 4.142, 13.414], [3.926, 1.85, 17.295], [8.003, 7.577, 7.045], [0.567, 2.962, 7.609], [3.082, 6.84, 8.14], [0.573, 1.708, 10.303], [7.867, 2.301, 7.217], [8.279, 9.181, 9.242], [9.19, 0.723, 5.477], [6.716, 6.516, 8.993], [3.444, 5.372, 6.036], [4.472, 10.071, 8.669], [1.948, 3.514, 7.035], [9.429, 0.224, 19.968], [4.276, 10.373, 10.232], [2.856, 9.693, 6.265], [8.854, 6.216, 14.013], [7.865, 2.188, 11.222], [3.354, 5.792, 9.334], [6.294, 8.166, 11.121], [3.811, 0.415, 16.548], [8.104, 3.951, 9.237], [0.556, 2.949, 9.227], [3.469, 4.04, 6.985], [10.162, 0.395, 9.969], [7.447, 10.14, 7.012], [7.217, 0.38, 15.525], [5.046, 3.253, 12.112], [0.826, 2.034, 14.389], [9.412, 5.343, 12.741], [5.654, 5.955, 14.018], [3.98, 4.497, 8.49], [5.157, 0.792, 7.843], [1.991, 5.691, 10.175], [6.763, 0.186, 12.693], [3.328, 0.718, 11.224], [7.414, 4.981, 6.949], [9.629, 9.375, 10.231], [0.306, 8.29, 10.124], [7.556, 7.148, 19.154], [9.51, 8.474, 15.522], [7.343, 10.265, 19.722], [9.421, 2.949, 19.835], [10.254, 0.261, 16.184], [5.615, 6.448, 19.031], [5.861, 7.857, 16.037], [1.231, 8.785, 14.053], [2.719, 7.811, 16.722], [2.002, 5.631, 19.334], [2.385, 9.679, 23.535], [6.238, 8.563, 19.963], [2.382, 2.995, 22.01], [3.866, 6.2, 13.25], [5.882, 8.244, 22.015], [4.564, 7.731, 17.527], [4.133, 6.841, 21.529], [5.282, 3.55, 19.648], [9.384, 9.675, 23.54], [7.632, 9.363, 21.723], [2.382, 1.619, 23.482], [9.346, 7.873, 19.944], [3.934, 5.629, 17.557], [4.135, 0.33, 23.107], [1.034, 8.954, 16.206], [9.511, 5.065, 16.951], [2.383, 6.869, 23.485], [0.633, 9.362, 21.72], [0.636, 6.842, 21.529], [1.104, 4.027, 17.15], [0.633, 4.112, 21.717], [5.883, 2.996, 22.01], [7.634, 0.328, 23.108], [2.38, 4.428, 23.536], [7.631, 6.843, 21.529], [2.018, 8.341, 19.924], [4.132, 1.592, 21.526], [7.633, 5.579, 23.108], [0.635, 1.591, 21.524], [9.383, 2.995, 22.009], [8.235, 1.132, 18.015], [5.884, 4.424, 23.539], [7.729, 8.967, 18.139], [4.132, 5.579, 23.111], [7.634, 1.591, 21.525], [8.545, 9.939, 16.592], [0.634, 5.578, 23.108], [9.383, 6.866, 23.483], [1.032, 10.186, 19.69], [4.133, 4.113, 21.722], [4.506, 9.724, 17.437], [9.383, 8.245, 22.014], [2.746, 0.431, 19.565], [4.136, 9.365, 21.718], [9.383, 1.615, 23.478], [7.399, 8.339, 13.789], [2.384, 8.245, 22.013], [4.147, 1.803, 19.295], [0.634, 0.33, 23.106], [0.509, 1.554, 18.473], [4.109, 5.146, 19.55], [7.607, 4.502, 15.711], [5.882, 9.673, 23.544], [2.708, 10.261, 12.371], [9.384, 4.426, 23.537], [0.412, 6.622, 16.907], [7.11, 6.436, 15.154], [2.201, 0.142, 16.379], [0.586, 7.082, 19.127], [5.884, 1.613, 23.477], [7.634, 4.113, 21.72], [5.88, 6.864, 23.485], [7.98, 6.457, 17.243], [7.268, 9.072, 12.174], [9.003, 9.2, 11.779], [9.455, 2.991, 16.519], [0.858, 3.853, 19.208], [0.397, 9.012, 18.124], [0.858, 1.941, 16.368], [7.795, 2.524, 15.713], [4.463, 0.424, 15.078], [2.643, 3.22, 19.879], [5.831, 0.842, 19.53], [4.235, 1.899, 11.797], [2.412, 7.553, 12.093], [5.738, 9.557, 14.695], [10.352, 6.518, 12.122], [9.631, 8.114, 13.595], [9.78, 5.339, 18.892], [2.245, 5.682, 16.527], [1.13, 6.991, 10.96], [2.662, 5.749, 14.629]]}, "structure_after_r2SCAN": {"cell_angstrom": [10.5, 10.5, 29.0], "elements": "Si Si O O O Si O Si Si O O Si O O Si O O O O O O Si O O Si Si Si Si O O O Si O O O O Si O Si O O O O O Si O O O Si O O Si O Si O O Si O O O Si O Si O O O O O Si O Si O Hf O Hf O O O O O O O O O Hf Hf Hf Hf O O O O O O O Hf Hf Hf O O O O O Hf Hf O O O O Hf O Hf O O O Hf O Hf Hf O Hf O O Hf O O O O Hf Hf Hf O Hf O O O O O Hf O Hf O O O O Al O O Sc O Sc Sc O O O O O Sc O Sc O Sc Al O", "tags": "11010011101110000100101101000010011000100000001101111100010111110011101111111111112121212122211211222122222122221212212212121221212111212111122211111111111111111111", "positions_angstrom": [[10.312, 2.616, 13.227], [5.726, 7.537, 9.796], [6.332, 1.3, 5.456], [6.233, 2.824, 13.206], [5.314, 8.679, 8.664], [4.929, 1.329, 6.31], [3.975, 4.413, 12.507], [7.556, 3.829, 10.724], [2.644, 8.958, 13.005], [9.841, 3.925, 7.183], [5.957, 3.978, 10.892], [7.39, 1.78, 12.682], [0.094, 2.187, 11.716], [1.359, 10.039, 5.703], [8.41, 9.022, 7.65], [3.289, 8.158, 5.883], [5.456, 6.79, 6.679], [8.305, 4.945, 11.669], [3.045, 9.826, 7.896], [9.927, 9.384, 7.221], [4.488, 6.546, 10.29], [8.284, 3.799, 7.645], [2.153, 1.34, 10.271], [8.727, 2.108, 13.656], [10.483, 0.13, 6.348], [9.424, 1.917, 18.704], [7.74, 1.018, 6.23], [6.879, 6.454, 7.374], [4.402, 2.863, 6.39], [0.426, 1.409, 7.218], [4.052, 8.547, 13.698], [3.821, 6.833, 6.662], [3.861, 0.31, 5.62], [10.255, 4.234, 13.292], [3.85, 2.166, 16.969], [8.003, 7.577, 7.045], [0.567, 2.962, 7.609], [3.082, 6.84, 8.14], [0.589, 1.706, 10.272], [7.867, 2.301, 7.217], [8.279, 9.181, 9.242], [9.19, 0.723, 5.477], [6.716, 6.516, 8.993], [3.444, 5.372, 6.036], [4.472, 10.071, 8.669], [1.948, 3.514, 7.035], [9.364, 0.551, 19.631], [4.283, 10.386, 10.223], [2.856, 9.693, 6.265], [8.935, 6.317, 14.008], [7.877, 2.307, 11.225], [3.367, 5.793, 9.333], [6.3, 8.181, 11.131], [3.823, 0.78, 16.127], [8.104, 3.951, 9.237], [0.556, 2.949, 9.227], [3.469, 4.04, 6.985], [10.178, 0.399, 9.929], [7.447, 10.14, 7.012], [7.196, 0.6, 15.357], [5.062, 3.334, 12.114], [0.937, 2.178, 14.224], [9.442, 5.454, 12.693], [5.653, 6.087, 13.857], [3.98, 4.497, 8.49], [5.157, 0.792, 7.843], [2.009, 5.705, 10.182], [6.811, 0.283, 12.608], [3.364, 0.811, 11.17], [7.414, 4.981, 6.949], [9.628, 9.396, 10.203], [0.302, 8.317, 10.051], [7.568, 7.451, 18.873], [9.568, 8.741, 15.332], [7.282, 10.592, 19.427], [9.367, 3.277, 19.548], [10.28, 0.563, 16.02], [5.69, 6.653, 18.909], [5.817, 7.95, 15.983], [1.254, 8.887, 13.902], [2.721, 8.139, 16.692], [2.028, 5.945, 19.057], [2.33, 9.975, 23.229], [6.112, 8.894, 19.605], [2.327, 3.29, 21.704], [3.89, 6.314, 13.06], [5.827, 8.539, 21.709], [4.572, 8.066, 17.469], [4.078, 7.136, 21.223], [5.271, 3.8, 19.408], [9.329, 9.971, 23.234], [7.577, 9.658, 21.417], [2.327, 1.914, 23.176], [9.33, 8.164, 19.662], [4.021, 5.985, 17.356], [4.08, 0.625, 22.801], [1.072, 9.24, 15.998], [9.552, 5.364, 16.649], [2.328, 7.165, 23.179], [0.578, 9.658, 21.414], [0.581, 7.137, 21.222], [1.18, 4.332, 16.915], [0.578, 4.408, 21.411], [5.828, 3.291, 21.704], [7.579, 0.624, 22.802], [2.326, 4.723, 23.23], [7.576, 7.138, 21.223], [2.003, 8.66, 19.648], [4.077, 1.887, 21.22], [7.578, 5.874, 22.802], [0.58, 1.886, 21.218], [9.328, 3.29, 21.703], [8.193, 1.536, 17.685], [5.829, 4.719, 23.233], [7.733, 9.292, 17.894], [4.077, 5.874, 22.805], [7.579, 1.886, 21.219], [8.593, 10.188, 16.338], [0.579, 5.874, 22.802], [9.328, 7.161, 23.177], [0.984, 10.506, 19.411], [4.078, 4.409, 21.416], [4.674, 10.041, 16.808], [9.328, 8.54, 21.708], [2.728, 0.686, 19.209], [4.081, 9.661, 21.412], [9.328, 1.91, 23.172], [7.376, 8.438, 13.792], [2.329, 8.541, 21.707], [4.086, 2.106, 18.977], [0.579, 0.625, 22.8], [0.496, 1.884, 18.246], [4.125, 5.432, 19.331], [7.576, 4.702, 15.65], [5.827, 9.968, 23.238], [2.705, 10.407, 12.328], [9.329, 4.721, 23.231], [0.458, 6.927, 16.652], [7.057, 6.627, 15.02], [2.239, 0.403, 16.08], [0.593, 7.381, 18.837], [5.829, 1.909, 23.171], [7.579, 4.409, 21.414], [5.825, 7.16, 23.179], [8.046, 6.753, 17.017], [7.248, 9.146, 12.174], [9.0, 9.234, 11.744], [9.564, 3.305, 16.28], [0.834, 4.171, 18.932], [0.354, 9.313, 17.887], [0.948, 2.236, 16.17], [7.82, 2.739, 15.706], [4.456, 0.816, 14.657], [2.612, 3.508, 19.592], [5.762, 1.124, 19.125], [4.301, 1.988, 11.678], [2.463, 7.705, 11.944], [5.641, 9.768, 14.749], [10.401, 6.61, 12.074], [9.714, 8.209, 13.478], [9.832, 5.639, 18.604], [2.305, 5.995, 16.36], [1.164, 7.06, 10.891], [2.654, 6.027, 14.452]]}, "run_times": ["melt and quench of 2 cells with the learned potential PET-MAD, 64 runs (164 atoms): 2,057 to 5,938 s each on 4 vCPUs (AMD EPYC, Intel Xeon).", "r²SCAN relaxation, 128 runs (164 atoms): 103 to 852 s each on 16 vCPUs (AMD EPYC, Intel Xeon).", "HSE06 single point, 4 runs (164 atoms): 403 to 654 s each on 16 vCPUs (AMD EPYC)."]}